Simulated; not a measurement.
{"formula": "Bi4V2O11", "space_group": "P2_1/c", "property": "spin–orbit splittings at the band edges", "method": {"name": "r²SCAN with spin–orbit coupling", "program": "dft", "known_error": "In our tests on 11 semiconductors with no atom heavier than tellurium, r²SCAN's split-off energies were typically 5% under the measured ones (in Carrier and Wei, arXiv:cond-mat/0403409), while its gaps are usually too narrow, and its spin splittings have had only one test against measurement (Sakano et al., arXiv:1205.3005)."}, "notes": ["The bands, and so the gap, were made self-consistent with spin–orbit coupling, with no atom moved.", "The crystal has an inversion, which with time reversal keeps every level twofold, so no band's spins are split.", "Coordinates of k are in the reciprocal axes of the conventional cell."], "caution": "The crystal's structure or ground state is in some doubt; see the notes after the results.", "values": {"r²SCAN_gap_without_the_coupling_eV": 2.67, "r²SCAN_gap_with_the_coupling_eV": 2.61, "valence_top_at": "near k = (0.04, 0.31, −0.44)", "conduction_bottom_at": "Γ", "valence_spin_splitting_meV": 0, "valence_spin_splitting_coefficient_α_eV_Å": 0, "conduction_spin_splitting_meV": 0, "conduction_spin_splitting_coefficient_α_eV_Å": 0}, "structure": {"cell": {"a": 8.013, "b": 11.344, "c": 5.701, "beta": 108.53}, "sites": [["Bi", "4e", 0.3385, 0.1267, 0.4814], ["Bi", "4e", 0.339, 0.6256, 0.3877], ["V", "4e", 0.0184, 0.6139, 0.7243], ["O", "2a", 0, 0, 0], ["O", "4e", 0.1136, 0.7256, 0.629], ["O", "4e", 0.1632, 0.5551, 0.9838], ["O", "4e", 0.1884, 0.1523, 0.774], ["O", "4e", 0.4924, 0.7465, 0.241], ["O", "4e", 0.4946, 0.5059, 0.7468]], "relaxed_in": "r²SCAN", "starting_structure": "a calculated one from the Materials Project"}, "ground_state": {"method": "r²SCAN", "program": "dft", "energy_above_hull_meV_per_atom": 6, "magnetic_order": "none"}, "notes_on_the_results": {"notes": ["Without the coupling, neither edge is a threefold level that lies clear of the other bands, so no split-off energy is given.", "The remaining notes are on the crystal's structure and ground state.", "The crystal's relaxation began in space group P2_1 with 34 atoms in the primitive cell, and ended within 0.03 Å of the higher symmetry of space group P2_1/c.", "Such an estimate is often off by about 10 meV per atom. The estimate rests on a structure that a learned potential relaxed, and DFT didn't.", "Without spin–orbit coupling, a wide gap in r²SCAN of an oxide of Bi is typically within about 10% of the measured edge of absorption."]}, "run_times": {"this_property": ["r²SCAN+SOC single point with band energies (34 atoms, 24 k-points, with a search for the band edges over many further k-points): 56 s on 16 vCPUs (AMD EPYC)."]}}